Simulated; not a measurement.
{"formula": "BaYbAsBr", "space_group": "R3m", "property": "plasma frequency and Fermi velocity", "method": {"name": "r²SCAN+rVV10", "program": "The DFT code and BoltzTraP2 26.3.1", "known_error": "In our tests on 28 metals, its plasma frequencies missed the measured ones by 13% in the median and were mostly too high, most of all in the magnets Fe and FeSn, at 1.7 and 2.6 times the measured."}, "notes": ["BoltzTraP2 interpolated the bands from 169 irreducible k-points. The sums over the Fermi surface are at 300 K, without spin–orbit coupling. The plasma frequency is Drude's, unscreened. All electrons are taken to have one mean free path λ, which isn't calculated. Correlations that make electrons heavier are left out.", "r²SCAN+rVV10 puts ytterbium's filled 4f states too high, so the real crystal may be a semiconductor, with no Fermi surface.", "These are the figures of the magnetic order that is given, and can change much with that order.", "The remaining notes are on the crystal's structure and ground state.", "r²SCAN binds trivalent Yb too weakly, by about 0.6 eV for each Yb atom beyond its usual error, and divalent YbCl₂ by 0.4, in our tests against measurement."], "caution": "The crystal's structure or ground state is in some doubt; see the notes after the results.", "values": {"plasma_frequency_eV": 1.06, "rms_fermi_velocity_1e5_m_per_s": 1.48, "resistivity_times_mean_free_path_1e-16_ohm_m2": 122, "lowest_plasma_frequency_eV": 1.04, "highest_plasma_frequency_eV": 1.08, "resistivity_times_mean_free_path_along_best_axis_1e-16_ohm_m2": 113, "resistivity_times_mean_free_path_along_worst_axis_1e-16_ohm_m2": 145, "spin_polarisation_of_current_percent": 21}, "structure": {"cell": {"a": 4.442, "c": 22.087}, "sites": [["Ba", "3a", 0, 0, 0], ["Yb", "3a", 0, 0, 0.4795], ["As", "3a", 0, 0, 0.7519], ["Br", "3a", 0, 0, 0.2312]], "relaxed_in": "r²SCAN+rVV10", "starting_structure": "a calculated one from the Open Quantum Materials Database"}, "ground_state": {"method": "r²SCAN+rVV10", "program": "dft", "energy_above_hull_meV_per_atom": 90, "magnetic_order": "ferromagnetic", "kind_of_order_is_decided_in_this_method": false}, "notes_on_the_results": {"notes": ["The plasma frequency is 1.08 eV in the ab plane and 1.04 along c, with a root mean square of 1.06.", "The resistivity times λ is 113 × 10⁻¹⁶ Ω m² in the ab plane and 145 along c, with a harmonic mean of 122.", "The mean plasma frequency is 0.83 eV for the spin of the positive moments and 0.67 eV for the spin of the negative moments, which add in squares. In these sums the two spins have 0.08 and 0.54 states per eV and atom, with root-mean-square velocities of 3.16 and 1.00 × 10⁵ m/s. With one relaxation time, the current's spin polarisation is 21%, in favour of the spin of the positive moments.", "The remaining notes are on the crystal's structure and ground state.", "The magnetic order is undecided, since no order with opposed spins was tried. DFT often gives a metal weak moments that the real one lacks, so this one's may not be real.", "r²SCAN puts ytterbium's filled 4f states too high, which often closes a gap, and then makes its magnetic order unreliable. In that functional the crystal's electrons nearly fill whole bands, so the real one may well be a semiconductor.", "Spin–orbit coupling takes the ground state's density of states at the Fermi level from 0.71 to 0.09 per eV per atom. So large a change may come from a sharp peak, and is then unreliable.", "Its moment on Yb probably comes from its 4f states lying too high, since divalent Yb has none."]}, "run_times": {"this_property": ["r²SCAN+rVV10 single point with band energies, 3 runs (4 atoms, 1,728 k-points, spin-polarised): from 27 s (bands at 88 k-points) to 41 s (bands at 320 k-points) on 16 vCPUs (Intel Xeon), summing to 1.7 min.", "BoltzTraP2, band interpolation and Boltzmann transport, 2 runs (4 atoms, 16 bands): 13 s (88 irreducible k-points) and 15 s (169 irreducible k-points) on 4 vCPUs (AMD EPYC).", "Together these used 29 vCPU-minutes."]}}